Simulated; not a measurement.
{"formula": "BaZn3Sn4O12", "space_group": "Im-3", "property": "point defect", "of": {"defect": "Al on Zn's site"}, "method": {"name": "r²SCAN supercell at one k-point, searched from several starting structures in PBEsol, relaxed in VASP, given its energies by single points in our DFT code, corrected for its size, and set against HSE06's band edges", "program": "VASP 6.6.1 for the supercells' structures, with our DFT code for their energies, our DFT code for the band edges and the permittivity, and pydefect 0.10.1 for the correction", "known_error": "Twenty donors' levels were 0.15 eV from measured ones on average, but the seven deeper than 0.1 eV were 0.4 off and the worst 1.4; formation energies were 0.5 eV off for Schottky and Frenkel pairs, nearly all in halides, and a like calculation of neutral oxygen vacancies was 0.8 eV off. All those tests but the oxygen vacancies' had VASP's energies for the supercells, and not our DFT code's. The cells weren't relaxed again in our DFT code, which would usually change the energies only slightly."}, "notes": ["Charges from +1 to −1 were calculated, in a supercell of 80 atoms whose images lie 11.0 Å apart. There, at one mean-value k-point, away from Γ, VASP relaxed eight defect structures with PBEsol, and then, with r²SCAN, the best at each charge that the defect held. A relaxation stops, often at its first step in the second functional, once it is predicted to gain under 4 meV more in the first or 8 meV in the second, and that gain is counted. One that runs out of steps may have up to 50 meV left. The size correction (after Kumagai and Oba) uses a static permittivity of 22.", "The remaining notes are on the crystal's structure and ground state.", "The gap of an oxide of Zn, Cd, In or tetravalent Sn in r²SCAN is often half the real one."], "caution": "Some of these results are doubtful; see the notes after them.", "values": {"host_band_gap_eV": 2.95, "stable_charges": [1, 0], "further_charges_may_be_stable": true, "transition_levels": [{"charges": "+1/0", "above_valence_band_eV": 2.95, "below_conduction_band_eV": 0.01, "kind": "shallow donor"}], "formation_energy_with_fermi_level_at_valence_band_top_eV": {"+1": -1.61, "0": 1.33}, "formation_energy_with_fermi_level_in_mid_gap_eV": -0.13, "growth_for_these_energies": {"favours_the_defect": "most", "chemical_potentials_from_elements_at_0_K_eV": {"Al": -4.3, "Zn": -0.47}, "in_equilibrium_with": ["the phases into which the crystal would decompose, in its place", "elemental Sn", "solid SnO₂ from the Materials Project", "solid ZnO from the Materials Project", "solid ZnAl₂O₄ from the Materials Project"]}}, "structure": {"cell": {"a": 7.794}, "sites": [["Ba", "2a", 0, 0, 0], ["Zn", "6b", 0, 0.5, 0.5], ["Sn", "8c", 0.25, 0.25, 0.25], ["O", "24g", 0, 0.1814, 0.3104]], "relaxed_in": "r²SCAN", "starting_structure": "a calculated one from the Alexandria database"}, "ground_state": {"method": "r²SCAN", "program": "our DFT code", "energy_above_hull_meV_per_atom": 79, "magnetic_order": "none"}, "notes_on_the_results": {"notes": ["Aligned by the mean electrostatic potential, HSE06's valence-band top lies 0.91 eV below r²SCAN's, and its conduction-band bottom 0.16 eV above r²SCAN's, whose gap is 1.89 eV with the supercell's settings. These values leave out spin–orbit coupling, which hardly changes the ground state's gap. Unless it is said below, a deep level stays put while those edges move, so its depth changes by that edge's shift.", "The formation energies and levels are from single points in our DFT code with r²SCAN, at the same k-point, on the structures that VASP relaxed: the perfect cell's and the defect's at a charge of +1. The elements' energies are our DFT code's too, as the chemical potentials are. The structures, the spins, the orbitals that decide which states count and the band masses are VASP's. So are r²SCAN's own gap and band edges above.", "The level (+1/0) is shallow: no deeper state of its electron was found by a search that began in PBEsol, and a hydrogen-like model with a calculated band mass of 0.24 free-electron masses binds it by under 0.01 eV.", "At a charge of +1, it has 6 O at 1.95 to 2.26 Å, where Zn had 4 O at 2.04 Å, and lies 0.4 Å off the site.", "These energies put the crystal 79 meV per atom above its competing phases of other formulas, so it is taken as level with them, which narrows the chemical potentials' range or fixes them.", "At a charge of −1 the extra electrons spread widely from each of the search's usual starting structures that settled in PBEsol, whose conduction band lies too low. So two distorted starting structures were relaxed again at a k-point where that band lies 0.82 eV higher. None gave a settled structure with those electrons localised in the gap. A DX centre isn't ruled out.", "O₂ is taken as no richer than at 1000 K and 1 bar, and all else is at 0 K. With the Fermi level less than 1.61 eV above the valence-band top its energy is below zero, so it would form until it had pushed the Fermi level back. No growth is in equilibrium with so unstable a crystal. Its own atoms' chemical potentials are on average 0.08 eV higher than those that are used, and one element's may be many times that, which would shift the formation energies, but not the levels.", "Only the nearest neighbours are listed, so longer bonds may be left out. HSE06 often makes so wide a gap too narrow, by a few tenths of an eV or, in the widest, by over 2 eV, so levels may lie further from one edge or both than is given, and one just inside the true gap may be missed. The edges' error also passes into the formation energies of charged states, and of those with a shallow or localised carrier."]}, "run_times": {"this_property": ["Our DFT code, r²SCAN single point (20 atoms, 32 k-points): 7 s on 4 vCPUs (Intel Xeon).", "Our DFT code, HSE06 single point with band energies (20 atoms, 32 k-points, bands at 1 k-point): 53 s on 16 vCPUs (Intel Xeon).", "Our DFT code, r²SCAN single point with band energies (20 atoms, 5×5×5 k-mesh, bands at 4 k-points): 11 s on 4 vCPUs (Intel Xeon).", "Our DFT code, r²SCAN DFPT Γ-point phonons, permittivity and Born charges with their ground state (20 atoms, 4×4×4 k-mesh, further k-points of its own for the field's response): 71 s on 16 vCPUs (Intel Xeon).", "Our DFT code, r²SCAN DFPT Γ-point phonons with their ground state (20 atoms, 256 k-points): 1.7 min on 16 vCPUs (Intel Xeon).", "pydefect, finite-size charge corrections, 6 runs: 1 to 3 s each on 4 vCPUs (AMD EPYC), summing to 15 s.", "Our DFT code, r²SCAN single point, 2 runs (80 atoms, 1 k-point): 25 s (charged cell) and 58 s on 4 vCPUs (Intel Xeon).", "Its runs, timed or not, include those on the perfect crystal, and any on an element, but not those behind its hull of competing phases."]}}